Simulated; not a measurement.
{"formula": "Cu3Ti3S8", "space_group": "R-3m", "property": "relaxed structure and formation energy", "method": {"name": "r²SCAN", "program": "dft", "known_error": "On compounds other than oxides and halides in our tests, it missed measured formation enthalpies by 0.06 eV per atom and volumes by 1.6% on average. Its competing phases and elements may have used any of our builds. Put on one zero, their energies agreed within 0.13 meV per atom in nine of ten, but about one magnetic run in fifty ended in another state."}, "notes": ["A learned potential took the relaxation's first steps, and DFT finished it. No distortion of lower symmetry was looked for, except any that an order of spins or orbitals brings, so the crystal may be unstable against one.", "The hull is built from a list of measured and predicted phases of these elements, in the same method. Most of those were relaxed by a learned potential and then loosely by DFT, which in a few left the potential's cell as it was.", "In our tests the cohesive energies of 22 transition metals missed by 0.4 eV per atom on average, and a compound carries its elements' errors in proportion.", "The states at the Fermi level are averaged over about 0.1 eV.", "A label such as Cu1 counts that element's sites, in the structure's order.", "The formation energy is relative to fcc Cu, ω-Ti (lower in r²SCAN than its usual form) and orthorhombic S₈.", "Our list of phases has no other structure of this formula, so none was compared."], "structure": {"cell": {"a": 7.008, "c": 17.444}, "sites": [["Cu", "3a", 0, 0, 0], ["Cu", "6c", 0, 0, 0.3782], ["Ti", "9d", 0.5, 0, 0.5], ["S", "6c", 0, 0, 0.2467], ["S", "18h", 0.1585, 0.8415, 0.0865]], "relaxed_in": "r²SCAN", "before_relaxation": {"source": "a calculated one from the Alexandria database", "space_group": "R-3m", "cell": {"a": 7.014, "c": 17.628}, "sites": [["Cu", "3a", 0, 0, 0], ["Cu", "6c", 0, 0, 0.3771], ["Ti", "9d", 0.5, 0, 0.5], ["S", "6c", 0, 0, 0.2465], ["S", "18h", 0.1584, 0.8416, 0.0867]]}}, "values": {"formation_energy_eV_per_atom": -1.076, "energy_above_hull_meV_per_atom": 10, "cohesive_energy_eV_per_atom": 4.6, "band_gap_eV": 0.0, "states_at_fermi_level_per_eV_per_atom": 0.37, "unenhanced_sommerfeld_coefficient_mJ_per_K2_per_mol_of_atoms": 0.86, "density_g_per_cm3": 3.97, "volume_Å3_per_atom": 17.67, "magnetic_order": "none", "dimensions_of_bonding": 3, "is_polar": false, "nearest_neighbours_Å": {"Cu–S": 2.24, "Ti–S": 2.42}, "neighbours": {"Cu1": "6 S at 2.45 Å [CuS₆ octahedron, angles 86 to 94°]", "Cu2": "4 S (3 at 2.24 and 1 at 2.29 Å) [CuS₄ tetrahedron]", "Ti": "6 S (4 at 2.42 and 2 at 2.46 Å) [TiS₆ octahedron]", "S1": "1 Cu at 2.29 Å and 3 Ti at 2.46 Å", "S2": "2 Cu at 2.24 and 2.45 Å and 2 Ti at 2.42 Å"}, "shortest_distances_of_other_pairs_Å": {"Ti–Ti": 3.5, "Cu–Ti": 3.54}, "lowest_mixture_of_other_formulas": [{"formula": "CuTi4S8", "space_group": "F-43m", "share_of_atoms": 0.464, "formation_energy_eV_per_atom": -1.427, "structure_is_by_analogy": true}, {"formula": "CuS", "space_group": "R-3m", "share_of_atoms": 0.286, "formation_energy_eV_per_atom": -0.293, "structure_is_from": "our own calculations"}, {"formula": "CuTi2S4", "space_group": "Fd-3m", "share_of_atoms": 0.25, "formation_energy_eV_per_atom": -1.359, "structure_is_from": "the Materials Project"}], "energy_above_that_mixture_meV_per_atom": 10}, "notes_on_the_results": {"notes": ["Through its 6 S, Cu1 shares edges with 6 Ti, and corners with 6 Cu (Cu–S–Cu 123°). Through its 4 S, Cu2 shares corners with 3 Cu (Cu–S–Cu 123°) and 9 Ti. Through its 6 S, Ti shares edges with 2 Cu and 4 Ti, and corners with 6 Cu.", "The CuS in the mixture lies 8 meV per atom below a measured form, which is in space group P6_3/mmc (COD 9009723).", "The relaxed crystal is itself among the listed phases, one from Alexandria.", "No lower state came from starting with parallel or opposed spins."]}, "run_times": {"relaxation_and_ground_state": ["The learned potential PET-MAD, first guess at the structure, which DFT may not use (14 atoms): 20 s on 4 vCPUs (AMD EPYC).", "r²SCAN single point, 7 runs (14 atoms): from 14 s (5×5×5 k-mesh, light settings) to 33 s (7×7×7 k-mesh) on 4 vCPUs (Intel Xeon), summing to 2.9 min.", "r²SCAN single point, 3 runs (28 atoms, 64 k-points, spin-polarised, light settings): 12 to 20 s each on 16 vCPUs, summing to 46 s.", "r²SCAN relaxation (14 atoms, 196 k-points, 5 steps): 14 s on 16 vCPUs (Intel Xeon).", "r²SCAN single point with band energies (14 atoms, 6×6×6 k-mesh, bands at 111 k-points): 15 s on 16 vCPUs (Intel Xeon).", "Together these used 33 vCPU-minutes."]}}